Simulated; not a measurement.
{"formula": "Ca2ScSbO6", "space_group": "P2_1/c", "property": "Seebeck coefficient against doping and temperature", "of": {"carriers": "holes"}, "method": {"name": "Boltzmann equation at a constant relaxation time, on r²SCAN's bands with spin–orbit coupling", "program": "The DFT code and BoltzTraP2 26.3.1"}, "notes": ["BoltzTraP2 interpolated the bands from 270 k-points that symmetry leaves distinct, and misses further points near the edges by about 2 meV.", "Each mass is that of one parabolic band with as many holes and the same conductivity or Seebeck coefficient.", "The values without an axis are for grains of all orientations side by side. In so low a symmetry the axes are the conductivity's principal ones, which are found anew at each doping and temperature.", "While one sign of carrier conducts, the coefficient depends on how the relaxation time changes with energy, and not on its length. The second set of values has scattering in proportion to the density of states, which in doped crystals missed measurements by more, nearly always falling short, and sometimes had the wrong sign.", "Doping only moves the Fermi level in the static crystal's bands, which is crude at 10²¹ per cm³. Phonon drag and polarons are left out, and whether the crystal can be so doped or so heated isn't calculated.", "The remaining notes are on the crystal's structure and ground state.", "The gap in r²SCAN is typically 20 to 30% too narrow, by our tests."], "caution": "Some of these results are doubtful; see the notes after them.", "values": {"net_doping_per_cm3": [1e+18, 1e+19, 1e+20, 1e+21], "seebeck_coefficient_microvolt_per_K": {"300 K": [769, 571, 374, 186], "600 K": [851, 652, 454, 258], "900 K": [898, 700, 501, 304]}, "seebeck_coefficient_with_scattering_by_density_of_states_microvolt_per_K": {"300 K": [656, 459, 266, 105], "600 K": [785, 587, 390, 201], "900 K": [853, 655, 457, 264]}, "seebeck_coefficient_by_axis_microvolt_per_K": {"best conducting": {"300 K": [766, 568, 371, 180], "600 K": [842, 643, 445, 248], "900 K": [886, 688, 489, 292]}, "second": {"300 K": [768, 570, 374, 193], "600 K": [864, 665, 467, 272], "900 K": [912, 714, 516, 319]}, "third": {"300 K": [774, 576, 380, 190], "600 K": [850, 652, 454, 258], "900 K": [898, 700, 501, 305]}}, "conductivity_over_relaxation_time_1e18_per_ohm_m_s": {"300 K": [0.0063, 0.063, 0.62, 5.5], "600 K": [0.0037, 0.037, 0.37, 3.5], "900 K": [0.0028, 0.028, 0.28, 2.7]}, "conductivity_over_relaxation_time_by_axis_1e18_per_ohm_m_s": {"best conducting": {"300 K": [0.0083, 0.083, 0.82, 7.3], "600 K": [0.0047, 0.047, 0.47, 4.4], "900 K": [0.0033, 0.033, 0.33, 3.2]}, "second": {"300 K": [0.0053, 0.053, 0.52, 4.7], "600 K": [0.0034, 0.034, 0.33, 3.2], "900 K": [0.0027, 0.027, 0.27, 2.6]}, "third": {"300 K": [0.0052, 0.052, 0.52, 4.6], "600 K": [0.0032, 0.032, 0.31, 3.0], "900 K": [0.0023, 0.023, 0.23, 2.3]}}, "fermi_level_below_the_valence_band_top_eV": {"300 K": [-0.16, -0.1, -0.04, 0.03], "600 K": [-0.4, -0.28, -0.16, -0.04], "900 K": [-0.65, -0.47, -0.3, -0.11]}, "conductivity_mass_in_electron_masses": {"300 K": [4.5, 4.5, 4.5, 5.1], "600 K": [7.5, 7.5, 7.6, 8.1], "900 K": [10, 10, 10, 11]}, "seebeck_mass_in_electron_masses": {"300 K": [8.4, 8.5, 8.5, 8.5], "600 K": [7.9, 8.0, 7.9, 7.8], "900 K": [7.6, 7.6, 7.6, 7.6]}, "highest_power_factor_over_relaxation_time_1e10_W_per_m_K2_s": {"300 K": 19, "600 K": 23, "900 K": 25}, "doping_at_that_power_factor_per_cm3": {"300 K": 1e+21, "600 K": 1e+21, "900 K": 1e+21}, "seebeck_coefficient_at_that_power_factor_microvolt_per_K": {"300 K": 186, "600 K": 258, "900 K": 304}, "gap_of_these_bands_eV": 4.6}, "structure": {"cell": {"a": 5.49, "b": 5.643, "c": 9.582, "beta": 124.96}, "sites": [["Ca", "4e", 0.2624, 0.05, 0.7497], ["Sc", "2a", 0, 0, 0], ["Sb", "2d", 0.5, 0, 0.5], ["O", "4e", 0.1615, 0.0329, 0.2574], ["O", "4e", 0.2583, 0.6974, 0.049], ["O", "4e", 0.3582, 0.211, 0.0519]], "relaxed_in": "r²SCAN", "starting_structure": "a calculated one from the Materials Project"}, "ground_state": {"method": "r²SCAN", "program": "dft", "energy_above_hull_meV_per_atom": 0, "magnetic_order": "none"}, "notes_on_the_results": {"notes": ["The bands have a gap of 4.60 eV, against a gap of 4.60 eV without spin–orbit coupling.", "Within 0.3 eV of their top, the valence bands have maxima at the zone-boundary point k = (0.5, 0, 0) (one valley), at the zone-boundary point k = (0, 0.5, 0.5) (one valley, 0.04 eV lower), at the zone-boundary point k = (0.5, 0, 0) (one valley, 0.05 eV lower), at the zone-boundary point k = (0.5, 0, 0) (one valley, 0.07 eV lower) and further off at other points. Here k is in the reciprocal axes of the conventional cell. Valleys with a barrier of under 15 meV between them count as one.", "The highest power factor is sought among the dopings of 10¹⁷ to 10²¹ per cm³ that give the coefficient the carriers' own sign, and leave the Fermi level within 0.5 eV of the gap. At 300, 600 and 900 K it is still rising at one of those limits."], "on_the_method": {"known_error": "In our only tests with gaps over 1 eV in r²SCAN, on three oxides and TiCoSb, whose gaps reach 2.2 eV, it fell short of all 14 measured coefficients, typically by a third."}}, "run_times": {"this_property": ["r²SCAN+SOC single point with band energies, 3 runs (20 atoms, 36 k-points): from 33 s (bands at 40 k-points) to 93 s (bands at 222 k-points) on 16 vCPUs (AMD EPYC), summing to 2.7 min.", "BoltzTraP2, band interpolation and Boltzmann transport (20 atoms, 20 bands, 270 irreducible k-points): 6 s on 4 vCPUs (AMD EPYC).", "BoltzTraP2, band interpolation and search for valleys (20 atoms, 20 bands, 270 irreducible k-points): 3 s on 4 vCPUs (AMD EPYC).", "Together these used 44 vCPU-minutes."]}}